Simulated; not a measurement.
{"step": "CH2OH* → HCHO* + H*", "face": "Ti₅Si₃(0001)", "about": "Part of a network of reactions for the thermal atomic layer deposition of Ti5Si3 on itself. The slab was cut from the crystal at rev-vdW-DF2's lattice (a = 7.444, c = 5.105 Å), and is 7.7 Å thick, with its lowest 53% of atoms held and Si and Ti outermost. In rev-vdW-DF2 it had the lowest surface energy of 13 endings of 3 low-index faces that aren't polar, each in its smallest cell, at chemical potentials midway between those of the film's equilibria with its two neighbouring solids. It's a magnet in rev-vdW-DF2, with up to 0.3 μB on an atom, and the learned potentials that proposed its structures take no spin. In rev-vdW-DF2's tests of this slab with Cl, CO and an adatom, a finer k-mesh than the energies' moved an energy of adsorption by up to 0.005 eV (0.2%), and more held layers by 0.08 eV (3.8%), where the percentages are of those energies' mean size. The moments lie in the slab's held underside, and the calculated crystal has none. They vary by a few μB a cell with the method and the k-mesh, at little cost in energy. r²SCAN+rVV10 would make the clean slab a stronger magnet, and 10 meV an atom lower than without spin, but that state isn't used.", "method": "Plane-wave PAW DFT in our DFT code. rev-vdW-DF2 made the structures and vibrations, from starts that learned potentials proposed, and r²SCAN+rVV10, optB88-vdW and RPBE are single points on those structures. optB88-vdW is close kin to rev-vdW-DF2, so their agreement shows little, and RPBE has no dispersion, so it binds large fragments too weakly. A star marks what is adsorbed. Each fragment is alone in its cell on a clean face, where a film that grows is crowded and rough. Energies are electronic, with no zero-point energy unless they say so. The slab is Ti54Si36, with its lowest 48 atoms held, in a cell of 1.44 nm² by 22.5 Å, with a dipole correction. Its k-mesh is 2×2 shifted for structures and 3×3 shifted for energies, which are extrapolated from a Gaussian smearing of 0.2 eV. Each energy had a search for lower electronic states. rev-vdW-DF2's also tested for a magnet, and the other methods have spin only where it found one. Wavenumbers are with the slab held still, so by the reduced mass the stretch of a bond to one of its atoms is too low, by up to about half where that atom is much the lighter. Reactants and products are each at their lowest found, and apart, from runs that aren't among those timed here. Atoms count as bonded within 1.22 times the sum of their covalent radii plus 0.1 Å, and hollows of different stacking aren't told apart.", "search": "The learned potential PET-MAD began 18 scans and 40 guesses with the bonds half made, and refined the lowest, which it also tried at 24 other places. Another learned potential climbed from 32 copies of the lowest tops. DFT tried 1 of the lowest paths, and a lower one may exist. Moves between sites and conformers are taken to be faster than the step. One calculator jumped between all these structures, which is the likely cause of any warning on its trajectory's energy.", "known_errors": ["Against 15 barriers of small molecules on Ru, Rh, Ir and NiAl, derived from measurements (three are those of functionals that match molecular beams, one of them RPBE), the mean absolute error was 0.41 eV (46% of the mean size) in rev-vdW-DF2, 0.50 (55%) in r²SCAN+rVV10, 0.35 (39%) in optB88-vdW and 0.16 (18%) in RPBE. On average rev-vdW-DF2 put the 7 from the gas 0.56 eV (77%) too low, the 5 splittings on the surface 0.29 eV (31%) too low and the 3 recombinations 0.28 eV (22%) too high. In rev-vdW-DF2, 29 differences between them of over 0.2 eV (0.87 on average) were 58% off, and 86% had the right sign. So rev-vdW-DF2 missed our pass mark (0.2 eV and 25%, with differences under 50% off and 85% right in sign). RPBE met it. Trends between faces are barely tested. No measured case had a halogen, a precursor or a large ligand, or was on Mo or a silicide.", "A random 162 steps were searched again on PET-MAD alone, about three times as hard and from another seed. In rev-vdW-DF2 its top was over 0.1 eV lower (about 14% of a typical barrier) in 24, and that much higher in 11. Only 10 of the lower ones were converged saddles that lead to the products, and those were at most 0.5 eV lower.", "As a test of the program alone, VASP made r²SCAN+rVV10 single points on the same structures for 1099 steps of smaller fragments without spin. Its barriers differed from our DFT code's by a mean 0.004 eV (0.6% of their mean size), and by at most 0.03."], "outcome": "The top is a saddle that was converged on DFT's forces, with a negative curvature along its mode. DFT relaxations from its two sides gave the structures before and after it. Those could stop at 0.05 eV/Å, so either may be a shelf and no true minimum.", "top_above_the_reactants_eV": {"rev-vdW-DF2": 0.58, "r²SCAN+rVV10": 0.63, "optB88-vdW": 0.6, "RPBE": 0.61, "range": "0.05 eV, 8% of their mean size (0.05 eV without RPBE)"}, "reaction_energy_eV": {"rev-vdW-DF2": -1.85, "r²SCAN+rVV10": -1.92, "optB88-vdW": -1.91, "RPBE": -1.69, "range": "0.23 eV, 12% of their mean size (0.07 eV without RPBE)", "signs": "agree"}, "rates": {"about": "By transition-state theory, at kT/h over the highest in free energy of the top and the two sides, with no tunnelling, diffusion or count of equivalent paths. Where two fragments meet, a constant is per site, and is to be multiplied by both coverages. The adsorbate's atoms vibrate harmonically on a rigid slab, with imaginary modes and those under 50 cm⁻¹ raised to that, which understates the entropy of what is loosely bound.", "°C": [200, 300, 400], "forward": {"rev-vdW-DF2_zero_point_change_to_the_top_eV": -0.17, "rev-vdW-DF2_prefactor_over_the_top_at_300_°C_per_s": "5.0e+12", "log10_rate_constant_per_s": {"rev-vdW-DF2": [8.3, 9.1, 9.7], "r²SCAN+rVV10": [7.7, 8.6, 9.3], "optB88-vdW": [8.0, 8.9, 9.5], "RPBE": [8.0, 8.8, 9.4], "range": [0.6, 0.5, 0.4], "range_without_RPBE": [0.6, 0.5, 0.4]}}, "backward": {"rev-vdW-DF2_zero_point_change_to_the_top_eV": -0.08, "rev-vdW-DF2_prefactor_over_the_top_at_300_°C_per_s": "7.2e+12", "log10_rate_constant_per_s": {"rev-vdW-DF2": [-12.2, -7.8, -4.7], "r²SCAN+rVV10": [-13.5, -8.9, -5.6], "optB88-vdW": [-13.1, -8.6, -5.4], "RPBE": [-10.8, -6.7, -3.7], "range": [2.7, 2.2, 1.9], "range_without_RPBE": [1.3, 1.1, 0.9]}}}, "in_rev-vdW-DF2": {"apart": {"CH2OH*": "C to 3 Ti; O to 1 Ti", "HCHO*": "C to 1 Ti; O to 3 Ti", "H*": "H to 3 Ti"}, "along_the_path": {"before": {"eV_against_the_top_on_the_structures_mesh": -0.57, "parting_O4–H5_Å": 0.98, "bonded": "C to 3 Ti; O to 1 Ti"}, "top": {"eV_against_the_top_on_the_structures_mesh": 0.0, "parting_O4–H5_Å": 1.33, "bonded": "C to 3 Ti; H to 1 Ti; O to 1 Ti; H to 1 Si and 1 Ti"}, "after": {"eV_against_the_top_on_the_structures_mesh": -0.9, "parting_O4–H5_Å": 2.64, "bonded": "C to 3 Ti; H to 1 Ti (×2); O to 1 Ti; H to 1 Si and 1 Ti"}}, "at_the_top": {"bonds_to_the_slab_Å": {"C1–Ti(s)": [2.33, 2.36, 2.37], "H2–Ti(s)": [2.12], "O4–Ti(s)": [2.0], "H5–Si(s)": [1.83], "H5–Ti(s)": [1.99]}, "own_bonds_Å": {"C1–H2": 1.14, "C1–H3": 1.12, "C1–O4": 1.43}, "bader_charge_e": -1.0, "bader_charges_e": {"C1": -0.07, "H2": -0.04, "H3": -0.0, "O4": -0.97, "H5": 0.08}, "work_function_eV": {"clean": 4.54, "with_it": 4.56}, "d_band_centre_of_the_bonded_atoms_when_clean_eV": 0.95, "moment_of_the_cell_μB": {"clean": 2.07, "with_it": 2.16}, "largest_move_of_a_slab_atom_Å": 0.18, "wavenumbers_cm-1": "1304i 199 250 358 376 453 642 880 930 1145 1182 1204 1317 2587 2758", "structure_Å": "C1 0.00 0.00 1.39; H2 -0.87 0.61 1.79; H3 0.90 0.43 1.90; O4 -0.16 -1.34 1.88; H5 -1.36 -1.53 1.34; Ti(s) 0.04 -1.84 -0.04; Ti(s) -1.50 0.88 -0.21; Ti(s) 1.54 0.82 -0.20; Si(s) -2.53 -1.51 -0.07"}}, "doubts": ["Some of these results are doubtful; see the notes after them."], "notes_on_the_results": {"doubts": ["CH2OH* has no spin in r²SCAN+rVV10, which would make the slab a stronger magnet. Its energy includes rev-vdW-DF2's change with spin less the clean slab's, of -0.03 eV.", "CH2OH* had the program's warning on its electronic state: unconfirmed state.", "HCHO* has no spin in r²SCAN+rVV10, which would make the slab a stronger magnet. Its energy includes rev-vdW-DF2's change with spin less the clean slab's, of -0.03 eV.", "HCHO* had the program's warning on its electronic state: unconfirmed state.", "H* has no spin in r²SCAN+rVV10, which would make the slab a stronger magnet. Its energy includes rev-vdW-DF2's change with spin less the clean slab's, of -0.03 eV.", "H* had the program's warning on its electronic state: changed order, unconfirmed state.", "The top has no spin in r²SCAN+rVV10, which would make the slab a stronger magnet. Its energy includes rev-vdW-DF2's change with spin less the clean slab's, of -0.03 eV.", "The top had the program's warning on its electronic state: unconfirmed state."]}, "run_times": ["a search for a fragment's poses with the learned potential PET-MAD (95 atoms): 166 s on 16 vCPUs (AMD EPYC).", "a search for a step's saddles with the learned potential PET-MAD (95 atoms): 845 s on 16 vCPUs (AMD EPYC).", "rev-vdW-DF2 search for a saddle and its ends in our DFT code, with the learned potential PET-MAD choosing the steps (95 atoms): 1,563 s on 16 vCPUs (AMD EPYC).", "rev-vdW-DF2 relaxation of a slab in our DFT code (90 atoms): 360 s on 16 vCPUs (AMD EPYC).", "rev-vdW-DF2 single point on a slab in our DFT code, with a search for lower electronic states, 5 runs (90 to 95 atoms): 73 to 3,804 s each on 16 vCPUs (AMD EPYC, Intel Xeon).", "r²SCAN+rVV10 single point on a slab in our DFT code, with a search for lower electronic states, 2 runs (90 to 95 atoms): 187 to 262 s each on 16 vCPUs (AMD EPYC).", "optB88-vdW single point on a slab in our DFT code, with a search for lower electronic states, 2 runs (90 to 95 atoms): 1,603 to 2,372 s each on 16 vCPUs (Intel Xeon).", "RPBE single point on a slab in our DFT code, with a search for lower electronic states, 2 runs (90 to 95 atoms): 786 to 799 s each on 16 vCPUs (AMD EPYC).", "searches for saddles and their ends with a learned potential, and not DFT (95 atoms): 43 s on one shared H100.", "rev-vdW-DF2 force constants of an adsorbate by finite differences in our DFT code (95 atoms): 706 s on 16 vCPUs (AMD EPYC)."]}